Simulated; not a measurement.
{"formula": "Bi2O2Se", "space_group": "C2/c", "property": "quasiparticle band gap", "method": {"name": "G₀W₀ from r²SCAN, without phonons or spin–orbit coupling, but for the values that name the coupling", "program": "dft", "known_error": "In our tests on nine simple compounds of Tl, Pb or Bi, G₀W₀ from r²SCAN was 0.3 eV too wide on average with spin–orbit coupling."}, "notes": ["For the gap with spin–orbit coupling, each band edge is moved as the coupling moves it in r²SCAN.", "The DFT code gives the quasiparticle levels, and our own scripts extrapolate them in plane waves and k-points and interpolate them onto a denser mesh of k-points.", "Coordinates of k are in the reciprocal axes of the conventional cell."], "caution": "The crystal's structure or ground state is in some doubt; see the notes after the results.", "values": {"band_gap_eV": 1.71, "gap_type": "indirect", "valence_top_at": "near k = (0, 0.67, 0)", "conduction_bottom_at": "near k = (0.5, 0, 0.2)", "least_direct_gap_eV": 1.98, "least_direct_gap_at": "near k = (0.56, 0.08, 0.16)", "numerical_error_eV": 0.07, "quasiparticle_weight_at_valence_top": 0.75, "quasiparticle_weight_at_conduction_bottom": 0.8, "gap_between_the_same_states_in_r²SCAN_eV": 1.3, "gap_between_the_same_states_with_bare_exchange_eV": 6.3, "band_gap_with_spin_orbit_eV": 1.53, "least_direct_gap_with_spin_orbit_eV": 1.79}, "structure": {"cell": {"a": 9.985, "b": 6.789, "c": 6.963, "beta": 123.51}, "sites": [["Bi", "8f", 0.1355, 0.1845, 0.1679], ["O", "8f", 0.1146, 0.0965, 0.4808], ["Se", "4e", 0, 0.576, 0.25]], "relaxed_in": "r²SCAN+rVV10", "starting_structure": "a calculated one from the Alexandria database"}, "ground_state": {"method": "r²SCAN+rVV10", "program": "dft", "energy_above_hull_meV_per_atom": 127, "band_gap_eV": 1.27, "band_gap_with_spin_orbit_eV": 1.09, "magnetic_order": "none"}, "notes_on_the_results": {"notes": ["G₀W₀ starts from r²SCAN without rVV10, whose gap on this structure is 1.30 eV.", "On 64 k-points, with the screening and the empty bands cut off at 100 eV, G₀W₀'s gap is an unconverged 1.45 eV. Extrapolating the mesh, from 32 and 64 points, changes that by +0.01 eV. Extrapolating the basis, by runs with harder PAW files and cutoffs of up to 260 eV on a coarser mesh, and by a remainder that is fitted to higher cutoffs in small cells, changes it by +0.24 eV. An edge lies between the mesh's points, where the correction is interpolated. The numerical error is about ±0.07 eV, mostly from the basis.", "The remaining notes are on the crystal's structure and ground state.", "The crystal lies 127 meV per atom above another structure of this formula, one from the Materials Project in space group I4/mmm."]}, "run_times": {"this_property": ["G₀W₀@r²SCAN quasiparticle energies with their ground state, 3 runs (10 atoms): from 16 s (32 k-points, 505 bands, 100 eV screening cutoff) to 29 s (4×4×4 k-mesh, 505 bands, 100 eV screening cutoff) on 16 vCPUs (AMD EPYC), summing to 69 s.", "G₀W₀@r²SCAN quasiparticle energies with their ground state, 3 runs (10 atoms, 4 k-points): from 10 s (505 bands, 100 eV screening cutoff) to 26 s (1,021 bands, 165 eV screening cutoff) on 4 vCPUs (AMD EPYC), summing to 53 s.", "r²SCAN+rVV10 single point with band energies, 2 runs (10 atoms, 48 k-points): 8 s (bands at 3 k-points) and 12 s (bands at 22 k-points) on 4 vCPUs.", "r²SCAN single point, 2 runs (10 atoms): 6 s (48 k-points) and 16 s (6×6×6 k-mesh) on 4 vCPUs (AMD EPYC).", "r²SCAN single point with band energies, 3 runs (10 atoms, 48 k-points): from 7 s (bands at 48 k-points) to 12 s (bands at 98 k-points) on 4 vCPUs (AMD EPYC), summing to 26 s.", "r²SCAN+SOC single point with band energies (10 atoms, 48 k-points, with a search for the band edges over many further k-points): 12 s on 16 vCPUs (AMD EPYC).", "r²SCAN single point with band energies (10 atoms, 48 k-points, bands at 3 k-points): 16 s on 4 vCPUs (Intel Xeon).", "Together these used 31 vCPU-minutes."]}}